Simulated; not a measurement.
{"formula": "Al2GeO5", "space_group": "P-1", "property": "point defect", "of": {"defect": "Si on Al's site", "site": ["Al", "2i", 0.0446, 0.3177, 0.2971]}, "method": {"name": "r²SCAN supercell at one k-point, searched from several starting structures in PBEsol, relaxed in VASP, given its energies by single points in our DFT code, corrected for its size, and set against HSE06's band edges", "program": "VASP 6.6.1 for the supercells' structures, with our DFT code for their energies, our DFT code for the band edges and the permittivity, and pydefect 0.10.1 for the correction", "known_error": "Twenty donors' levels were 0.15 eV from measured ones on average, but the seven deeper than 0.1 eV were 0.4 off and the worst 1.4; formation energies were 0.5 eV off for Schottky and Frenkel pairs, nearly all in halides, and a like calculation of neutral oxygen vacancies was 0.8 eV off. All those tests but the oxygen vacancies' had VASP's energies for the supercells, and not our DFT code's. The cells weren't relaxed again in our DFT code, which would usually change the energies only slightly."}, "notes": ["The remaining notes are on the crystal's structure and ground state.", "The gap in r²SCAN is typically 20 to 30% too narrow, by our tests."], "caution": "Some of these results are doubtful; see the notes after them.", "structure": {"cell": {"a": 5.641, "b": 7.262, "c": 8.03, "alpha": 73.91, "beta": 89.86, "gamma": 78.86}, "sites": [["Al", "2i", 0.0446, 0.3177, 0.2971], ["Al", "2i", 0.1409, 0.9025, 0.3898], ["Al", "2i", 0.3392, 0.1078, 0.0885], ["Al", "2i", 0.4484, 0.7083, 0.6974], ["Ge", "2i", 0.2059, 0.7015, 0.066], ["Ge", "2i", 0.309, 0.2944, 0.6679], ["O", "2i", 0.048, 0.2918, 0.0597], ["O", "2i", 0.0583, 0.2833, 0.5475], ["O", "2i", 0.1367, 0.8826, 0.631], ["O", "2i", 0.1639, 0.8989, 0.159], ["O", "2i", 0.2519, 0.5117, 0.7326], ["O", "2i", 0.258, 0.4882, 0.2438], ["O", "2i", 0.3215, 0.1185, 0.3183], ["O", "2i", 0.3732, 0.1029, 0.8625], ["O", "2i", 0.4425, 0.7256, 0.4607], ["O", "2i", 0.4465, 0.7171, 0.9284]], "relaxed_in": "r²SCAN", "starting_structure": "a guess, made by putting other elements into another crystal's structure, and relaxing or resizing it with learned potentials"}, "values": {"host_band_gap_eV": 6.04, "stable_charges": null, "transition_levels": [{"charges": "+1/0", "above_valence_band_eV": null, "below_conduction_band_eV": null}, {"charges": "0/-1", "above_valence_band_eV": null, "below_conduction_band_eV": null}], "formation_energy_with_fermi_level_at_valence_band_top_eV": {"+1": -2.44, "0": null, "-1": 8.6}, "formation_energy_with_fermi_level_in_mid_gap_eV": 0.57, "growth_for_these_energies": {"favours_the_defect": "most", "chemical_potentials_from_elements_at_0_K_eV": {"Si": -3.61, "Al": -4.23}, "in_equilibrium_with": ["elemental Ge", "solid GeO₂ from the Materials Project", "solid SiO₂ from the Materials Project"]}, "unpaired_electrons": {"+1": 0, "0": 1, "-1": 0}}, "ground_state": {"method": "r²SCAN", "program": "our DFT code", "energy_above_hull_meV_per_atom": 0, "magnetic_order": "none"}, "notes_on_the_results": {"notes": ["Charges from +1 to −1 were calculated, in a supercell of 96 atoms whose images lie 9.8 Å apart. There, at one mean-value k-point, away from Γ, VASP relaxed 13 defect structures with PBEsol, and then, with r²SCAN, the best at each charge that the defect held. A relaxation stops, often at its first step in the second functional, once it is predicted to gain under 4 meV more in the first or 8 meV in the second, and that gain is counted. One that runs out of steps may have up to 50 meV left. The size correction (after Kumagai and Oba) uses a static permittivity of 8.0 to 9.1 by axis. Of three sites it is on the one that is lowest at a charge of +1, by 0.02 and 0.30 eV in PBEsol. Its other charges were started only there, and on another site its levels may differ. Of the four sites that Al has, only three were calculated.", "Aligned by the mean electrostatic potential, HSE06's valence-band top lies 0.91 eV below r²SCAN's, and its conduction-band bottom 0.26 eV above r²SCAN's, whose gap is 4.87 eV with the supercell's settings. Unless it is said below, a deep level stays put while those edges move, so its depth changes by that edge's shift.", "The formation energies and levels are from single points in our DFT code with r²SCAN, at the same k-point, on the structures that VASP relaxed: the perfect cell's and the defect's at charges of +1 and −1, and also as the trapped electron distorts it. The elements' energies are our DFT code's too, as the chemical potentials are. The structures, the spins, the orbitals that decide which states count and the relaxation that follows a capture are VASP's. So are r²SCAN's own gap and band edges above.", "The charges' crossing (+1/−1) lies 5.52 eV above the valence-band top.", "At a charge of +1, it has 6 O at 1.77 to 1.86 Å, where Al had 6 O at 1.85 to 1.97 Å. At a charge of −1, it has 6 O at 1.66 to 1.88 Å, where Al had 6 O at 1.85 to 1.97 Å. At a charge of 0 the defect has the localised electron. 38% of its orbital is on one Ge, with 51% in all on four O nearby. The Ge's 4 bonds to O, of 1.75 to 1.82 Å, lengthen by between 0.08 and 0.25 Å.", "The following capture's numbers are only for information, and aren't settled, since the energy of one of its two charges isn't. At a charge of 0 the defect can capture a hole from the valence-band top, which frees 5.08 eV. The atoms then move, by 2.3 amu^½ Å in mass-weighted distance, and give 1.85 eV to phonons, so the emission peaks at 3.23 eV. Of that relaxation, 0.34 eV is the correction for the cell's size, mostly for the ions' polarisation beyond it. The motion and its forces are only those within the cell. By the forces that set off that motion, the phonons' mean energy is 77 meV, and so the Huang–Rhys factor is 24. That makes the band 0.88 eV wide at half its height in the cold, and 0.93 eV at 300 K. The two states' parabolas cross 1.4 eV up, which is the classical barrier to capture without light. Any error in HSE06's gap passes into these energies.", "At a charge of −1 the extra electrons spread widely from each of the search's usual starting structures that settled in PBEsol, whose conduction band lies too low. So four distorted starting structures were relaxed again at a k-point where that band lies 0.64 eV higher. The lowest structure that kept those electrons localised was relaxed in r²SCAN at the usual k-point, and kept them there too.", "At a charge of 0 the electron is loosely trapped. In our tests such ones came out up to 1.1 eV deeper than in HSE06, so that charge's energy and levels aren't settled.", "These numbers aren't settled, and are only for information. The charges that came out stable are +1, 0 and −1. With the Fermi level at the valence-band top, the formation energy came out at 2.63 eV at a charge of 0. A localised carrier's energy is from an orbital of the distorted cell without it, and moves with its band edge from r²SCAN to HSE06. Counted from the valence-band top, the runs put the level (+1/0) at 5.08 eV and the level (0/−1) at 5.97 eV.", "O₂ is taken as no richer than at 1000 K and 1 bar, and all else is at 0 K. With the Fermi level less than 2.44 eV above the valence-band top its energy is below zero, so it would form until it had pushed the Fermi level back.", "Only the nearest neighbours are listed, so longer bonds may be left out. HSE06 often makes so wide a gap too narrow, by a few tenths of an eV or, in the widest, by over 2 eV, so levels may lie further from one edge or both than is given, and one just inside the true gap may be missed. The edges' error also passes into the formation energies of charged states, and of those with a shallow or localised carrier."]}, "run_times": {"this_property": ["Our DFT code, r²SCAN single point (32 atoms, 36 k-points): 13 s on 16 vCPUs (Intel Xeon).", "Our DFT code, HSE06 single point with band energies (32 atoms, 18 k-points, bands at 1 k-point): 76 s on 16 vCPUs (Intel Xeon).", "Our DFT code, r²SCAN single point with band energies (32 atoms, 60 k-points, bands at 4 k-points): 10 s on 16 vCPUs (Intel Xeon).", "Our DFT code, r²SCAN DFPT Γ-point phonons, permittivity and Born charges with their ground state (32 atoms, 36 k-points, further k-points of its own for the field's response): 1.8 min on 16 vCPUs (AMD EPYC).", "pydefect, finite-size charge corrections, 19 runs: 2 to 5 s each on 4 vCPUs, summing to 44 s.", "Our DFT code, r²SCAN single point, 4 runs (96 atoms, 1 k-point): from 16 s to 72 s (charged cell) on 4 vCPUs (Intel Xeon), summing to 2.9 min.", "Our DFT code, r²SCAN single point with band energies (32 atoms, 60 k-points, bands at 13 k-points): 98 s on 4 vCPUs (Intel Xeon).", "Its runs, timed or not, include those on the perfect crystal, and any on an element, but not those behind its hull of competing phases."]}}